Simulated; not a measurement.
{"formula": "Ba3Pd4Ga4", "space_group": "I-43m", "property": "Bader charges", "method": {"name": "r²SCAN, with Bader's analysis of the density", "program": "our DFT code", "known_error": "In our tests on over 100 crystals, our DFT code's and VASP's mean charges of an element differed by 0.01 e in the median, and by about 0.3 e at most, in perchlorates, where our DFT code's match a calculation with all the electrons."}, "notes": ["A Bader charge is not an oxidation state: in a salt it's usually smaller, and in an alloy it also counts how the atoms share the space.", "Our own script averages the atoms' charges, and gives any maximum of the density on a bond between two like atoms of a non-metal or metalloid to those atoms.", "Electrons between the atoms, as in an electride, count as an atom's unless the density has a maximum there."], "structure": {"cell": {"a": 8.038}, "sites": [["Ba", "6b", 0, 0.5, 0.5], ["Pd", "8c", 0.1308, 0.1308, 0.1308], ["Ga", "8c", 0.3116, 0.3116, 0.3116]], "relaxed_in": "r²SCAN", "starting_structure": "a calculated one from the Alexandria database"}, "values": {"mean_charges_e": {"Ba": 1.2, "Pd": -0.83, "Ga": -0.07}, "mean_basin_volumes_Å3": {"Ba": 27.1, "Pd": 23.2, "Ga": 21.4}}, "ground_state": {"method": "r²SCAN", "program": "our DFT code", "energy_above_hull_meV_per_atom": 60, "magnetic_order": "none"}, "run_times": {"this_property": ["Our DFT code, r²SCAN single point with Bader charges (11 atoms, 7×7×7 k-mesh): 27 s on 4 vCPUs (AMD EPYC)."]}}